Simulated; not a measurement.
{"formula": "BaLa2In2S7", "space_group": "Pbam", "property": "relaxed structure and ground state", "method": {"name": "revPBE+D3", "program": "dft", "in_general": "The crystal is relaxed with density functional theory in a plane-wave PAW code, using revPBE+D3, with spin. That is revPBE, a GGA functional, with the D3(BJ) correction for dispersion forces. DFT starts from a learned potential's guess (PET-MAD or PET-OMat) where that lies near the starting structure, and from the starting structure too where the guess goes far. A few collinear magnetic orders are tried wherever a moment survives, and the relaxation keeps the starting symmetry unless such an order lowers it. All this is at 0 K, for perfectly ordered crystals, without zero-point energy, spin–orbit coupling or a Hubbard U."}, "values": {"volume_Å3_per_atom": 23.76, "density_g_per_cm3": 5.06, "formation_energy_eV_per_atom": -1.676, "band_gap_eV": 1.31, "least_direct_gap_eV": 1.31, "magnetic_order": "none"}, "structure": {"cell": {"a": 11.493, "b": 12.264, "c": 4.045}, "sites": [["Ba", "2a", 0, 0, 0], ["La", "4g", 0.1205, 0.3557, 0], ["In", "4h", 0.2091, 0.6226, 0.5], ["S", "2d", 0, 0.5, 0.5], ["S", "4g", 0.1388, 0.7194, 0], ["S", "4h", 0.0815, 0.1946, 0.5], ["S", "4h", 0.2111, 0.9349, 0.5]], "relaxed_in": "revPBE+D3", "starting_structure": "a calculated one from the Open Quantum Materials Database", "before_relaxation": {"space_group": "Pbam", "cell": {"a": 11.69, "b": 12.489, "c": 4.09}, "sites": [["Ba", "2a", 0, 0, 0], ["La", "4g", 0.1188, 0.3562, 0], ["In", "4h", 0.2098, 0.622, 0.5], ["S", "2d", 0, 0.5, 0.5], ["S", "4g", 0.1402, 0.7166, 0], ["S", "4h", 0.0841, 0.1959, 0.5], ["S", "4h", 0.2139, 0.9366, 0.5]]}}, "notes_on_the_results": {"notes": ["Relaxed BaLa₂In₂S₇: space group Pbam, 24 atoms in the primitive cell, 23.76 Å³ per atom, 5.06 g/cm³", "Neighbours: Ba has 10 S (4 at 3.26, 4 at 3.27 and 2 at 3.79 Å). La has 8 S at 2.86 to 3.23 Å. In has 5 S (3 at 2.48, 1 at 2.56 and 1 at 2.83 Å). S1 has 2 In at 2.83 Å and 4 La at 3.02 Å. S2 has 2 In at 2.48 Å (109° apart), 2 La at 3.12 and 3.23 Å and 1 Ba at 3.79 Å. S3 and S4 have 1 In at 2.48 to 2.56 Å, 2 La at 2.86 to 2.96 Å and 2 Ba at 3.26 to 3.27 Å. The shortest La–In distance is 3.98 Å.", "Formation energy: −1.676 eV per atom, from bcc Ba (space group Im-3m), double hcp La (space group P6_3/mmc), fcc In (space group Fm-3m, not its usual form) and orthorhombic S₈ (space group Fddd).", "Magnetism: no moments survive from a start with parallel spins.", "Band gap (revPBE+D3): 1.31 eV, direct, at Γ."]}, "run_times": {"this_calculation": ["The learned potential PET-MAD, first guess at the structure, which DFT may not use (24 atoms): 12 s on 4 vCPUs (AMD EPYC).", "revPBE+D3 single point, 2 runs (24 atoms): 20 s (84 k-points) and 34 s (20 k-points, spin-polarised) on 4 vCPUs.", "revPBE+D3 relaxation (24 atoms, 20 k-points, 8 steps): 47 s on 4 vCPUs (Intel Xeon).", "revPBE+D3 single point with band energies (24 atoms, 20 k-points, bands at 42 k-points): 14 s on 16 vCPUs (Intel Xeon).", "revPBE+D3 single point with band energies (24 atoms, 20 k-points, bands at 4 k-points): 14 s on 4 vCPUs (Intel Xeon).", "s-dftd3, D3 dispersion energies at several volumes (24 atoms): 1 s on 4 vCPUs (AMD EPYC).", "Together these used 12 vCPU-minutes."]}}